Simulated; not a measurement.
{"formula": "Ta6InSb", "space_group": "Pm-3", "property": "electric field gradients and quadrupole couplings", "method": {"name": "r²SCAN", "program": "dft", "known_error": "In our tests on 74 crystals, 83 quadrupole couplings of various elements lay typically 10% from the measured ones, and within 25% four times in five, though small ones can be far off."}, "notes": ["The gradients are for atoms at rest. Vzz is the tensor's principal value of largest size. A coupling is the size of eQVzz/h, for the isotope's tabulated quadrupole moment Q (Stone, IAEA, INDC(NDS)-0833, 2021).", "Spin–orbit coupling is left out, which can move the gradients at and beside Ta, In and Sb. In our tests it moved some heavy elements' by next to nothing, and Bi's in Bi₂Se₃ by over half."], "structure": {"cell": {"a": 5.288}, "sites": [["Ta", "6f", 0.2516, 0, 0.5], ["In", "1a", 0, 0, 0], ["Sb", "1b", 0.5, 0.5, 0.5]], "relaxed_in": "r²SCAN", "starting_structure": "a guess, made by putting other elements into a structure that a learned potential had relaxed, and scaling its cell"}, "values": {"sites": {"Ta": {"Vzz_1e21_V_per_m2": 7.09, "asymmetry": 0.32, "Vzz_axis": "along ⟨100⟩", "isotope": "181Ta", "quadrupole_coupling_size_MHz": 543, "highest_NQR_line_MHz": 115}, "In": {"Vzz_1e21_V_per_m2": 0.0}, "Sb": {"Vzz_1e21_V_per_m2": 0.0}}}, "ground_state": {"method": "r²SCAN", "program": "dft", "energy_above_hull_meV_per_atom": 66, "magnetic_order": "none"}, "notes_on_the_results": {"notes": ["By Löwdin's projections, Ta's d orbitals hold 4.16 electrons, and dxy + dx²−y² − (dxz + dyz)/2 − dz² is +0.05, with z along the axis of Vzz. These counts move charge from anions to cations, so they compare only between sites with like neighbours, and to about 0.03 electron. A positive imbalance makes Vzz more positive, but uneven p orbitals, which aren't counted, often outweigh it."]}, "run_times": {"this_property": ["r²SCAN single point with electric field gradients (8 atoms, 2,662 k-points): 8 s on 16 vCPUs (AMD EPYC).", "r²SCAN single point with electric field gradients (8 atoms, 1,372 k-points): 14 s on 4 vCPUs (AMD EPYC).", "r²SCAN single point (8 atoms, 686 k-points): 12 s on 4 vCPUs (AMD EPYC).", "Together these used 3.9 vCPU-minutes."]}}